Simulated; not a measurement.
{"formula": "MgMn3Se4", "space_group": "Pmn2_1", "property": "phonon spectrum", "method": {"name": "harmonic phonons by finite displacements in r²SCAN+rVV10", "program": "The DFT code for the forces and phonopy 4.13 for the dynamical matrices, with our own scripts for the force constants, their interpolation and the sums", "known_error": "In our tests of r²SCAN on magnetic insulators, mostly with a U, the highest optical frequency at Γ, without any longitudinal shift, was typically 1% from the measured one and at worst 35% (17 crystals), and the entropy, which lacks the spins' part, up to 22% too low (4). Those tests had phonopy's usual interpolation, and not this one, which hasn't been tested against measurement. It's least sure for the softest sound waves, which it can make too stiff or too soft, and so for the displacements, above all in layers, chains or molecules."}, "notes": ["The force constants are from frozen waves at 8 distinct wavevectors, on a superlattice that is at least 13 Å across.", "Its magnetic state has less symmetry than its space group, as has any distortion that comes with it, which can split modes, and where it makes two kinds of one named point, the softer is listed.", "The LO–TO splitting is from Born charges and ε∞ found by perturbation theory with PBEsol+U, on the crystal as relaxed in PBEsol+U, with a U of 3.9 eV on Mn, so the longitudinal modes and the highest frequency are less sure than the rest.", "The optical frequencies at Γ are without the shift of the longitudinal modes.", "The sums over the modes are given whether or not the crystal survives to each temperature, and leave out anharmonicity, thermal expansion and the spins' part.", "An instability between the calculated wavevectors could be missed, as could a weak one to a uniform strain.", "The Debye temperature is that of a Debye spectrum with the same mean frequency, and can lie far from the usual one, which rests on the sound waves.", "Wavevectors q are in the reciprocal axes of the conventional cell.", "The remaining notes are on the crystal's structure and ground state.", "Without a U, the gap in r²SCAN+rVV10 of a compound with moments on an open d shell can be several times too narrow.", "r²SCAN+rVV10 can choose the wrong magnetic order, or give one to a crystal that really has none."], "caution": "The crystal's structure or ground state is in some doubt; see the notes after the results.", "structure": {"cell": {"a": 8.296, "b": 7.153, "c": 6.76}, "sites": [["Mg", "2a", 0, 0.1656, 0], ["Mn", "2a", 0, 0.8319, 0.4991], ["Mn", "4b", 0.2499, 0.3341, 0.4991], ["Se", "2a", 0, 0.1649, 0.3803], ["Se", "2a", 0, 0.8279, 0.8741], ["Se", "4b", 0.2476, 0.6658, 0.374]], "relaxed_in": "r²SCAN+rVV10", "starting_structure": "a calculated one from the Alexandria database"}, "values": {"has_imaginary_modes": false, "highest_frequency_cm-1": 305, "optical_frequencies_at_gamma_cm-1": [45, 47, 48, 63, 64, 65, 67, 68, 69, 82, 83, 83, 84, 90, 129, 133, 142, 158, 161, 165, 170, 201, 203, 206, 214, 214, 215, 216, 216, 218, 219, 220, 222, 223, 224, 224, 225, 226, 226, 271, 277, 278, 280, 283, 284], "highest_longitudinal_frequency_at_gamma_cm-1": 305, "frequencies_at_zone_boundary_cm-1": {"q = (0, 1/2, 0)": [35, 36, 40, 40, 46, 46, 59, 59, 64, 66, 67, 69, 82, 85, 85, 87, 90, 95, 139, 143, 157, 158, 168, 169, 205, 208, 208, 208, 213, 215, 215, 216, 218, 219, 220, 222, 222, 223, 225, 225, 233, 245, 272, 273, 279, 283, 284, 304], "q = (1/2, 0, 0)": [35, 35, 37, 37, 59, 59, 71, 71, 72, 72, 77, 77, 80, 80, 82, 82, 90, 90, 144, 144, 155, 155, 160, 160, 204, 204, 210, 210, 214, 214, 214, 214, 219, 219, 221, 221, 223, 223, 226, 226, 238, 238, 272, 272, 280, 280, 296, 296], "q = (0, 0, 1/2)": [35, 35, 37, 37, 53, 53, 55, 55, 57, 57, 59, 59, 77, 77, 80, 80, 103, 103, 153, 153, 157, 157, 165, 165, 213, 213, 214, 214, 216, 216, 218, 218, 219, 219, 220, 220, 224, 224, 224, 224, 232, 232, 281, 281, 283, 283, 291, 291], "q = (1/2, 0, 1/2)": [50, 51, 51, 52, 52, 53, 53, 54, 58, 59, 61, 61, 82, 83, 84, 85, 114, 115, 120, 121, 160, 161, 165, 167, 211, 211, 213, 213, 214, 214, 215, 216, 217, 221, 222, 222, 224, 225, 228, 231, 232, 233, 279, 279, 281, 281, 292, 294], "q = (0, 1/2, 1/2)": [50, 50, 52, 52, 56, 56, 57, 57, 58, 58, 59, 59, 62, 62, 64, 64, 122, 122, 128, 128, 162, 162, 165, 165, 212, 212, 215, 215, 217, 217, 217, 217, 220, 220, 221, 221, 222, 222, 228, 228, 232, 232, 282, 282, 283, 283, 291, 291], "q = (1/2, 1/2, 0)": [50, 50, 51, 51, 52, 52, 52, 52, 68, 68, 71, 71, 87, 87, 89, 89, 109, 109, 116, 116, 161, 161, 164, 164, 204, 204, 204, 204, 213, 213, 217, 217, 221, 221, 222, 222, 224, 224, 230, 230, 237, 237, 272, 272, 280, 280, 295, 295], "q = (1/2, 1/2, 1/2)": [55, 56, 56, 56, 57, 58, 59, 59, 62, 62, 64, 65, 66, 67, 68, 69, 134, 135, 140, 141, 142, 142, 145, 145, 213, 213, 214, 215, 217, 217, 218, 220, 221, 222, 223, 224, 225, 225, 227, 228, 229, 229, 282, 282, 285, 286, 287, 288]}, "dispersion_cm-1": {"(ζ, 0, 0)": {"ζ = 0": [0, 0, 0, 45, 47, 48, 63, 64, 65, 67, 68, 69, 82, 83, 83, 84, 90, 129, 133, 142, 158, 161, 165, 170, 201, 203, 206, 214, 215, 215, 216, 218, 219, 220, 221, 223, 223, 224, 224, 225, 226, 240, 271, 277, 280, 283, 284, 301], "ζ = 1/4*": [18, 18, 41, 50, 51, 54, 57, 61, 67, 71, 73, 75, 75, 80, 84, 89, 89, 109, 140, 149, 155, 156, 161, 167, 204, 204, 208, 210, 214, 215, 215, 216, 219, 219, 221, 222, 223, 223, 225, 226, 233, 240, 271, 274, 279, 281, 289, 300], "ζ = 1/2": [35, 35, 37, 37, 59, 59, 71, 71, 72, 72, 77, 77, 80, 80, 82, 82, 90, 90, 144, 144, 155, 155, 160, 160, 204, 204, 210, 210, 214, 214, 214, 214, 219, 219, 221, 221, 223, 223, 226, 226, 238, 238, 272, 272, 280, 280, 296, 296]}, "(0, ζ, 0)": {"ζ = 0": [0, 0, 0, 45, 47, 48, 63, 64, 65, 67, 68, 69, 82, 83, 83, 84, 90, 129, 133, 142, 158, 161, 165, 170, 201, 203, 206, 214, 215, 215, 216, 216, 218, 220, 220, 222, 223, 224, 225, 225, 226, 246, 271, 277, 278, 280, 283, 305], "ζ = 1/4*": [20, 21, 43, 47, 51, 56, 57, 57, 64, 64, 64, 69, 72, 74, 84, 87, 90, 124, 136, 138, 156, 163, 167, 169, 203, 204, 206, 213, 214, 215, 216, 216, 218, 219, 220, 222, 222, 224, 224, 225, 230, 246, 271, 275, 278, 281, 283, 305], "ζ = 1/2": [35, 36, 40, 40, 46, 46, 59, 59, 64, 66, 67, 69, 82, 85, 85, 87, 90, 95, 139, 143, 157, 158, 168, 169, 205, 208, 208, 208, 213, 215, 215, 216, 218, 219, 220, 222, 222, 223, 225, 225, 233, 245, 272, 273, 279, 283, 284, 304]}, "(0, 0, ζ)": {"ζ = 0": [0, 0, 0, 45, 47, 48, 63, 64, 65, 67, 68, 69, 82, 83, 83, 84, 90, 129, 133, 142, 158, 161, 165, 170, 202, 203, 207, 214, 215, 216, 216, 218, 219, 220, 222, 223, 223, 224, 224, 225, 226, 237, 277, 278, 280, 283, 284, 296], "ζ = 1/4*": [20, 20, 44, 45, 51, 54, 54, 55, 59, 63, 68, 69, 74, 75, 79, 81, 83, 136, 143, 144, 152, 159, 164, 170, 208, 209, 212, 214, 215, 216, 218, 218, 219, 221, 221, 222, 223, 223, 224, 225, 226, 236, 279, 281, 282, 283, 284, 295], "ζ = 1/2": [35, 35, 37, 37, 53, 53, 55, 55, 57, 57, 59, 59, 77, 77, 80, 80, 103, 103, 153, 153, 157, 157, 165, 165, 213, 213, 214, 214, 216, 216, 218, 218, 219, 219, 220, 220, 224, 224, 224, 224, 232, 232, 281, 281, 283, 283, 291, 291]}}, "density_of_states": {"bin_width_cm-1": 20, "percent_of_modes": [0, 2, 14, 13, 5, 2, 3, 6, 4, 0, 19, 18, 0, 4, 8, 0]}, "mean_frequency_cm-1": 161, "mean_frequency_by_element_cm-1": {"Mg": 246, "Mn": 162, "Se": 140}, "debye_temperature_of_the_mean_frequency_K": 310, "widest_gap_cm-1": 31, "branch_groups": [{"branches": 24, "range_cm-1": [0, 170], "kinetic_energy_percent": {"Se": 66, "Mn": 30}}, {"branches": 18, "range_cm-1": [201, 246], "kinetic_energy_percent": {"Mn": 59, "Se": 40}}, {"branches": 6, "range_cm-1": [271, 305], "kinetic_energy_percent": {"Mg": 80, "Se": 17}}], "zero_point_energy_meV_per_atom": 30.0, "vibrational_free_energy_meV_per_atom": {"50 K": 29, "100 K": 24, "200 K": 2, "298 K": -31, "600 K": -174, "1000 K": -423}, "vibrational_entropy_J_per_K_mol_atoms": {"50 K": 5.6, "100 K": 14.0, "200 K": 27.4, "298 K": 36.4, "600 K": 53.3, "1000 K": 65.9}, "isochoric_heat_capacity_J_per_K_mol_atoms": {"50 K": 8.5, "100 K": 16.0, "200 K": 21.8, "298 K": 23.4, "600 K": 24.6, "1000 K": 24.8}, "isochoric_specific_heat_at_298_K_J_per_g_K": 0.371, "mean_on_site_force_constant_N_per_m": {"Mg": 96, "Mn": 103, "Se": 117}, "rms_displacement_along_one_axis_at_298_K_Å": {"Mg": 0.135, "Mn": 0.134, "Se": 0.125}, "rms_displacement_along_one_axis_at_0_K_Å": {"Mg": 0.062, "Mn": 0.053, "Se": 0.047}, "rms_displacement_by_axis_at_298_K_Å": {"Mg": {"a": 0.134, "b": 0.135, "c": 0.138}, "Mn": {"a": 0.133, "b": 0.134, "c": 0.136}, "Se": {"a": 0.125, "b": 0.125, "c": 0.126}}}, "ground_state": {"method": "r²SCAN+rVV10", "program": "dft", "energy_above_hull_meV_per_atom": 32, "magnetic_order": "antiferromagnetic"}, "notes_on_the_results": {"notes": ["For the interpolation, each force constant, apart from the dipoles' part, which is summed by Ewald's method, is shared among its pair's periodic images, with weights that fall as the seventh power of their distance, and the shares are then adjusted to meet Born and Huang's conditions of rotational invariance and zero stress. That leaves the modes at the superlattice's own wavevectors as they were calculated.", "The zone's boundary is listed only where a wave doubles the cell. The softest mode there has 61% of its kinetic energy on Se and 36% on Mn, and moves the atoms mostly along a.", "The forces are those of its calculated antiferromagnetic order at 0 K.", "The dispersion's lines are in the reciprocal axes of the conventional cell, and run from Γ up to the wave that doubles the primitive cell. A point with * is interpolated, which is least sure for the lowest branches, and can make a real mode imaginary, or an imaginary one real. At ζ = 0 the longitudinal modes have their shift for that direction. The moments make some equivalent directions unlike. Each line is only one of those, and its indices don't say which.", "The remaining notes are on the crystal's structure and ground state.", "A non-collinear magnetic order, of which none was calculated, is likely to be lower.", "In its magnetic order, a distortion strains the crystal by up to 0.4%, which is averaged out in the structure that is given."]}, "run_times": {"this_property": ["r²SCAN+rVV10 single point, 217 runs (spin-polarised): from 23 s (32 atoms, 32 k-points) to 2.0 min (64 atoms, 16 k-points) on 16 vCPUs, summing to 4.4 h.", "PBEsol+U single point, 2 runs (32 atoms, spin-polarised): 13 s (18 k-points) and 42 s (48 k-points) on 16 vCPUs (AMD EPYC).", "PBEsol+U relaxation (32 atoms, 18 k-points, spin-polarised, 5 steps): 27 s on 16 vCPUs (AMD EPYC).", "PBEsol+U single point with band energies, 2 runs (32 atoms, 48 k-points, spin-polarised): 52 s (bands at 5 k-points) and 2.2 min (bands at 58 k-points) on 16 vCPUs (AMD EPYC).", "PBEsol+U DFPT permittivity and Born charges with their ground state (32 atoms, 24 k-points, further k-points of its own for the field's response, spin-polarised): 10 min on 16 vCPUs (AMD EPYC).", "phonopy, phonon spectrum and thermal properties from given force constants (16 atoms): 8 s on 4 vCPUs (Intel Xeon).", "phonopy, phonon spectrum and thermal properties from given force constants (16 atoms): 22 s on 1 vCPU (Intel Xeon).", "phonopy, phonon density of states from given force constants (16 atoms): 6 s on 1 vCPU (Intel Xeon).", "phonopy, phonon dispersion from given force constants (16 atoms): 1 s on 1 vCPU (Intel Xeon).", "Together these used 75 vCPU-hours."]}}